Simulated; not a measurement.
{"formula": "Ga2GeSe", "space_group": "I-42d", "property": "point defect", "of": {"defect": "F on Se's site"}, "method": {"name": "r²SCAN supercell at one k-point, searched from several starting structures in PBEsol, corrected for its size, and set against HSE06's band edges", "program": "VASP 6.6.1, with our DFT code for the band edges and the permittivity, and pydefect 0.10.1 for the correction", "known_error": "Twenty donors' levels were 0.15 eV from measured ones on average, but the seven deeper than 0.1 eV were 0.4 off and the worst 1.4; formation energies were 0.5 eV off for Schottky and Frenkel pairs, nearly all in halides, and a like calculation of neutral oxygen vacancies was 0.8 eV off."}, "notes": ["Charges from +1 to −1 were calculated, in a supercell of 48 atoms whose images lie 10.7 Å apart. There, at one mean-value k-point, away from Γ, VASP relaxed ten defect structures with PBEsol, and then, with r²SCAN, the best at each charge that the defect held. A relaxation stops, often at its first step in the second functional, once it is predicted to gain under 4 meV more in the first or 8 meV in the second, and that gain is counted. One that runs out of steps may have up to 50 meV left. The size correction (after Kumagai and Oba) uses a static permittivity of 15.5 to 16.4 by axis.", "F₂ is taken as no richer than at 1000 K and 1 bar, and all else is at 0 K.", "Only the nearest neighbours are listed, so longer bonds may be left out."], "structure": {"cell": {"a": 5.728, "c": 11.579}, "sites": [["Ga", "8d", 0.2283, 0.25, 0.125], ["Ge", "4a", 0, 0, 0], ["Se", "4b", 0, 0, 0.5]], "relaxed_in": "r²SCAN", "starting_structure": "a calculated one from the Alexandria database"}, "values": {"host_band_gap_eV": 1.2, "stable_charges": [1, -1], "further_charges_may_be_stable": true, "transition_levels": [{"charges": "+1/-1", "above_valence_band_eV": 0.56, "below_conduction_band_eV": 0.64}], "formation_energy_with_fermi_level_at_valence_band_top_eV": {"+1": 1.34, "0": 1.94, "-1": 2.45}, "formation_energy_with_fermi_level_in_mid_gap_eV": 1.85, "growth_for_these_energies": {"favours_the_defect": "most", "chemical_potentials_from_elements_at_0_K_eV": {"F": -3.87, "Se": -1.41}, "in_equilibrium_with": ["elemental Ga", "elemental Ge", "solid GaF₃ from the Materials Project"]}, "capture_of_a_carrier": {"charge_before": 0, "captures": "hole", "zero_phonon_line_eV": 0.6, "relaxation_energy_eV": 0.07, "mean_phonon_energy_meV": null, "huang_rhys_factor": null, "classical_barrier_to_nonradiative_capture_eV": null, "emission_peak_if_radiative_eV": 0.54, "emission_width_at_300_K_eV": 0.14}}, "ground_state": {"method": "r²SCAN", "program": "our DFT code", "energy_above_hull_meV_per_atom": 0, "magnetic_order": "none"}, "notes_on_the_results": {"notes": ["Aligned by the mean electrostatic potential, HSE06's valence-band top lies 0.15 eV below r²SCAN's, and its conduction-band bottom 0.22 eV above r²SCAN's, whose gap is 0.83 eV with the supercell's settings. Unless it is said below, a deep level stays put while those edges move, so its depth changes by that edge's shift.", "The level (+1/−1) takes more than one electron at once, but there the charge 0 lies 0.04 eV higher, so near that a negative U isn't shown.", "At a charge of +1, it has 4 Ga at 2.42 to 2.60 Å, where Se had 4 Ga at 2.56 Å. At a charge of −1, it has 2 Ga at 2.04 Å, where Se had 4 Ga at 2.56 Å (of which 2 Ga are now 3.04 to 3.12 Å away), and lies 1.3 Å off the site, and 2 Ga atoms have moved 0.7 to 0.8 Å towards the defect's site.", "At a charge of 0 the defect can capture a hole from the valence-band top, which frees 0.60 eV. The atoms then move, by 6.9 amu^½ Å in mass-weighted distance, and give 0.07 eV to phonons, so the emission peaks at 0.54 eV. Of that relaxation, 0.05 eV is the correction for the cell's size, mostly for the ions' polarisation beyond it. The motion and its forces are only those within the cell. They relax too little within the cell for the phonons' energy to be told from noise, but by a classical estimate the band is 0.14 eV wide at half its height at 300 K. As it came, that energy is 74 meV, for a Huang–Rhys factor of 0.9, which is only for information. The two states' parabolas cross 1.1 eV up, which is the classical barrier to capture without light. Any error in HSE06's gap passes into these energies. This capture is at the level (+1/0), 0.60 eV above the valence-band top and 0.60 eV below the conduction-band bottom. That isn't among the levels above, since the state at a charge of 0 misses being stable by 0.04 eV where it comes nearest. In that state, with one unpaired electron and 46% of the atoms' spin on two Ga, it has 2 Ga at 2.04 Å, where Se had 4 Ga at 2.56 Å (of which 2 Ga are now 3.11 to 3.33 Å away), and lies 0.9 Å off the site. With so little relaxation the barrier can't be told from noise either. In our tests in GaN, this method's emission peaks were 0.15 to 0.9 eV too low.", "The remaining notes are on the crystal's structure and ground state.", "At its size, the gap in r²SCAN is typically 20 to 40% too narrow, by our tests, and can be under half the real one."]}, "run_times": {"this_property": ["Our DFT code, r²SCAN single point (8 atoms, 75 k-points): 15 s on 4 vCPUs (Intel Xeon).", "Our DFT code, HSE06 single point with band energies (8 atoms, 75 k-points, bands at 1 k-point): 26 s on 16 vCPUs (AMD EPYC).", "Our DFT code, r²SCAN single point with band energies (8 atoms, 5×5×5 k-mesh, bands at 4 k-points): 10 s on 4 vCPUs (AMD EPYC).", "Our DFT code, r²SCAN DFPT Γ-point phonons, permittivity and Born charges with their ground state (8 atoms, 147 k-points, further k-points of its own for the field's response): 79 s on 16 vCPUs (AMD EPYC).", "pydefect, finite-size charge corrections, 11 runs: 2 to 3 s each on 4 vCPUs, summing to 27 s.", "Its runs, timed or not, include those on the perfect crystal, and any on an element, but not those behind its hull of competing phases."]}}